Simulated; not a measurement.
{"formula": "Ba6GaGe2", "space_group": "Immm", "property": "electric field gradients and quadrupole couplings", "method": {"name": "r²SCAN", "program": "dft", "known_error": "In our tests on 74 crystals, none a known magnet or with a U, 83 quadrupole couplings lay typically 10% from the measured ones, but small ones can be far off, and in four salts with nearly degenerate d orbitals Fe's Mössbauer splittings were mostly 1.6 to 3 times too large."}, "notes": ["The gradients are for atoms at rest. Vzz is the tensor's principal value of largest size. A coupling is the size of eQVzz/h, for the isotope's tabulated quadrupole moment Q (Stone, IAEA, INDC(NDS)-0833, 2021). A site's number counts its element's sites in the structure's order.", "The gradients are those of the magnetic state, whose order, uneven filling of the orbitals or slight distortion can give a site a gradient or an asymmetry that the structure's symmetry forbids. Where it makes a site's atoms differ, the largest is given. An NQR line leaves out the hyperfine field of that order, which would split it."], "caution": "Some of these results are doubtful; see the notes after them.", "structure": {"cell": {"a": 11.036, "b": 11.705, "c": 11.73}, "sites": [["Ba", "8l", 0, 0.1841, 0.246], ["Ba", "8m", 0.3254, 0, 0.34], ["Ba", "8n", 0.2743, 0.1689, 0], ["Ga", "2a", 0, 0, 0], ["Ga", "2c", 0.5, 0.5, 0], ["Ge", "4g", 0, 0.3189, 0], ["Ge", "4j", 0.5, 0, 0.1095]], "relaxed_in": "r²SCAN", "starting_structure": "a calculated one from the Alexandria database"}, "values": {"sites": {"Ba1": {"Vzz_1e21_V_per_m2": 11.7, "asymmetry": 0.86, "isotope": "137Ba", "quadrupole_coupling_size_MHz": 66.8, "highest_NQR_line_MHz": 37.3}, "Ba2": {"Vzz_1e21_V_per_m2": 2.78, "asymmetry": 0.5, "isotope": "137Ba", "quadrupole_coupling_size_MHz": 15.9, "highest_NQR_line_MHz": 8.26}, "Ba3": {"Vzz_1e21_V_per_m2": -17.5, "asymmetry": 0.02, "isotope": "137Ba", "quadrupole_coupling_size_MHz": 99.7, "highest_NQR_line_MHz": 49.8}, "Ga1": {"Vzz_1e21_V_per_m2": 9.66, "asymmetry": 0.07, "Vzz_axis": "along b (towards a neighbouring Ge)", "isotope": "69Ga", "quadrupole_coupling_size_MHz": 39.9, "highest_NQR_line_MHz": 20.0}, "Ga2": {"Vzz_1e21_V_per_m2": -4.0, "asymmetry": 0.8, "Vzz_axis": "along a", "isotope": "69Ga", "quadrupole_coupling_size_MHz": 16.5, "highest_NQR_line_MHz": 9.1}, "Ge1": {"Vzz_1e21_V_per_m2": 5.16, "asymmetry": 0.35, "isotope": "73Ge", "quadrupole_coupling_size_MHz": 24.4, "highest_NQR_line_MHz": 4.03}, "Ge2": {"Vzz_1e21_V_per_m2": -6.18, "asymmetry": 0.75, "isotope": "73Ge", "quadrupole_coupling_size_MHz": 29.3, "highest_NQR_line_MHz": 4.65}}}, "ground_state": {"method": "r²SCAN", "program": "dft", "energy_above_hull_meV_per_atom": 86, "magnetic_order": "ferromagnetic"}, "notes_on_the_results": {"notes": ["By Löwdin's projections, Ga1's p orbital along the axis of Vzz holds 0.52 electrons, and the two across it 0.84 each on average; Ga2's p orbital along the axis of Vzz holds 0.91 electrons, and the two across it 0.74 each on average. These counts move charge from anions to cations, so they compare only between sites with like neighbours, and to about 0.03 electron. In our tests such counts followed large changes of a gradient, but not always those of about 10%.", "At Ba1, Ba2, Ba3, Ge1 and Ge2, a coarser mesh of k-points may change the gradient by up to a quarter, or by 0.04 × 10²¹ V/m² where it is small.", "Where the asymmetry is near 1, Vzz's sign and axis say little.", "The remaining notes are on the crystal's structure and ground state.", "DFT often gives a metal weak moments that the real one lacks, so this one's may not be real."]}, "run_times": {"this_property": ["r²SCAN single point with electric field gradients, 2 runs (18 atoms, spin-polarised): 2.3 min (108 k-points) and 5.3 min (256 k-points) on 16 vCPUs (Intel Xeon).", "r²SCAN single point (18 atoms, 108 k-points, spin-polarised): 3.4 min on 16 vCPUs (Intel Xeon).", "Together these used 2.9 vCPU-hours."]}}